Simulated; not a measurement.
{"formula": "Co7As4", "space_group": "Amm2", "property": "magnetocrystalline anisotropy and orbital moments", "method": {"name": "r²SCAN with spin–orbit coupling, in the projected form, by second variation, summed by tetrahedra", "program": "dft", "known_error": "On 20 ferromagnetic metals in our tests, given their measured structures and orders, it had the measured easy direction for 16 and the anisotropy constant within a factor of two for 10, but another order can reverse its sign. r²SCAN has no unique form for spins that can tilt. On 60 random magnets with small cells, in the DFT code but with smearing, older PAW data and coarser k-meshes, the spin–orbit part in its multicollinear form, which we trust less, differed from the projected form's by a median of 21%, and had the other sign for 6. In the projected form, second variation came within 10% of self-consistent runs for 56 of the 58 of those that had both."}, "notes": ["The remaining notes are on the crystal's structure and ground state.", "r²SCAN puts the magnetic metals Cr, Fe and Co too low in energy beside many of their compounds, so one that has been made can seem unstable, most of all where that element is among its competing phases.", "r²SCAN can give a metal moments that are too large, or that the real one lacks, and can choose the wrong order."], "caution": "Some of these results are doubtful; see the notes after them.", "structure": {"cell": {"a": 3.4, "b": 6.851, "c": 11.721}, "sites": [["Co", "2a", 0, 0, 0], ["Co", "2a", 0, 0, 0.4821], ["Co", "2b", 0.5, 0, 0.6596], ["Co", "4d", 0, 0.1954, 0.1962], ["Co", "4e", 0.5, 0.2019, 0.8651], ["As", "2a", 0, 0, 0.7967], ["As", "2b", 0.5, 0, 0.2875], ["As", "4e", 0.5, 0.2243, 0.0556]], "relaxed_in": "r²SCAN", "starting_structure": "a calculated one from the Alexandria database"}, "values": {"anisotropy_constant_MJ_per_m3": 0.0072, "anisotropy_energy_meV_per_magnetic_atom": 0.0015, "easy_axis": "c", "hard_axis": "b", "direction_is_clear_of_the_k_point_error": false, "orbital_moments_μB": {"spins along c": {"Co2": 0.085, "Co1": 0.024, "Co4": 0.012, "Co3": 0.016, "Co5": 0.004}, "spins along a": {"Co2": 0.088, "Co1": 0.033, "Co4": 0.036, "Co3": 0.013, "Co5": -0.002}}}, "ground_state": {"method": "r²SCAN", "program": "dft", "energy_above_hull_meV_per_atom": 151, "magnetic_order": "ferrimagnetic", "kind_of_order_is_decided_in_this_method": false}, "notes_on_the_results": {"notes": ["In the calculated order, spins are parallel out to 2.68 Å, and opposed in all of the Co2–Co4 pairs at 3.26 Å and in none of the Co1–Co1 pairs at 3.40 Å. That leaves out the Co atoms with smaller moments. An element's sites are numbered as they come in the structure. The real crystal's pattern can be another.", "Spin–orbit coupling is added to the collinear state by second variation. In r²SCAN the spin moments within atomic spheres are Co2 2.12, Co1 −0.61, Co4 −0.62, Co3 0.12, Co5 −0.15, As2 0.03, As3 0.03 μB.", "The easiest direction comes out as c. Spins along a cost 0.0015 meV per magnetic atom more, and along b, the hardest, 0.0266. The barrier between the first two is K = 0.0072 MJ/m³, to within about 0.0257 from the k-points and how they are summed. K is too near its error, so which direction is easier isn't settled.", "In meV per magnetic atom, the energy along a less that along c is made of +0.0023 from spin–orbit coupling in second variation with smearing, +0.0051 from removing the smearing and −0.0059 from the dipolar fields between the atoms (without a sample's shape). Half the change in each element's spin–orbit energy is Co −0.0091, As +0.0117. That splits what two elements cause together equally between them, and would add up to the first part if second order were exact. The shares leave out what removing the smearing adds, so they are at best a rough guide to which element causes the anisotropy.", "Orbital moments are means over a site's atoms, projected on orthogonalised (Löwdin) atomic orbitals, in second variation, and positive where parallel to the atom's spin.", "The elements' parts nearly cancel, so second variation may be far off a self-consistent result.", "The dipolar part is summed over the spin density of the run without spin–orbit coupling. It leaves out each atom's field on itself, taking an atom to be all the points that lie nearest to it.", "In its projected form, r²SCAN sees the spin density only along the direction that is being tested, so a tilt of the spins away from that direction has no exchange field.", "The finest k-mesh has 2,592 points. The directions' energies are summed on it by tetrahedra, which have no smearing but converge more slowly with the k-mesh. The density, the spin and orbital moments and the elements' shares have a Gaussian smearing of 0.1 eV. The PAW data and the cutoff, of 561 eV, are the defaults of the DFT code.", "The anisotropy is for 0 K, and includes the dipolar energy. We haven't tested the orbital moments against measurements. The anisotropy belongs to the distorted crystal, and can be quite different in space group P-6m2, with which the relaxation began.", "The remaining notes are on the crystal's structure and ground state.", "The crystal's relaxation began in space group P-6m2 with 11 atoms in the primitive cell, and didn't keep that symmetry.", "The magnetic order is undecided, since the lowest states are too close to rank with confidence.", "A non-collinear magnetic order, of which none was calculated, is likely to be lower."]}, "run_times": {"this_property": ["r²SCAN single point (11 atoms, 324 k-points, spin-polarised): 2.9 min on 4 vCPUs (Intel Xeon).", "NumPy and SciPy, dipolar sum over the spin density: 12 s on 4 vCPUs (Intel Xeon).", "r²SCAN single point with force-theorem magnetic anisotropy, continued from the converged state (11 atoms, 324 k-points, 2,592-point k-mesh for the non-self-consistent bands, spin-polarised): 28 min on 4 vCPUs (Intel Xeon).", "Together these used 2.1 vCPU-hours."]}}